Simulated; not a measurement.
{"formula": "RhAsTe", "space_group": "P2_13", "property": "Seebeck coefficient against doping and temperature", "of": {"carriers": "electrons"}, "method": {"name": "Boltzmann equation at a constant relaxation time, on r²SCAN's bands with spin–orbit coupling", "program": "The DFT code and BoltzTraP2 26.3.1", "known_error": "In our tests on 18 doped crystals with gaps under 1 eV in r²SCAN, it missed 76 measured coefficients by 24 μV/K in the median, and nine in ten by under 100."}, "notes": ["BoltzTraP2 interpolated the bands from 262 k-points that symmetry leaves distinct, and misses further points near the edges by about 2 meV.", "Each mass is that of one parabolic band with as many electrons and the same conductivity or Seebeck coefficient. Those are of the electrons alone, and count the undoped crystal's own among them.", "While one sign of carrier conducts, the coefficient depends on how the relaxation time changes with energy, and not on its length. The second set of values has scattering in proportion to the density of states, which in doped crystals missed measurements by more, nearly always falling short, and sometimes had the wrong sign.", "Doping only moves the Fermi level in the static crystal's bands, which is crude at 10²¹ per cm³. Phonon drag and polarons are left out, and whether the crystal can be so doped or so heated isn't calculated."], "caution": "Some of these results are doubtful; see the notes after them.", "structure": {"cell": {"a": 6.204}, "sites": [["Rh", "4a", 0.2608, 0.2608, 0.2608], ["As", "4a", 0.8721, 0.8721, 0.8721], ["Te", "4a", 0.6281, 0.6281, 0.6281]], "relaxed_in": "r²SCAN", "starting_structure": "a calculated one from the Alexandria database"}, "values": {"net_doping_per_cm3": [1e+18, 1e+19, 1e+20, 1e+21], "seebeck_coefficient_microvolt_per_K": {"300 K": [-655, -458, -266, -103], "600 K": [-328, -545, -355, -166], "900 K": [163, -144, -389, -206]}, "seebeck_coefficient_with_scattering_by_density_of_states_microvolt_per_K": {"300 K": [-614, -417, -228, -75], "600 K": [79, -485, -310, -129], "900 K": [302, 108, -330, -167]}, "conductivity_over_relaxation_time_1e18_per_ohm_m_s": {"300 K": [0.02, 0.2, 2.0, 25], "600 K": [0.035, 0.23, 2.3, 26], "900 K": [0.53, 0.52, 2.6, 27]}, "undoped_seebeck_coefficient_microvolt_per_K": {"600 K": 356, "900 K": 196}, "undoped_seebeck_coefficient_with_scattering_by_density_of_states_microvolt_per_K": {"600 K": 512, "900 K": 315}, "undoped_conductivity_over_relaxation_time_1e18_per_ohm_m_s": {"600 K": 0.037, "900 K": 0.55}, "undoped_carriers_of_each_sign_per_cm3": {"600 K": 3.7e+17, "900 K": 6.4e+18}, "fermi_level_above_the_conduction_band_bottom_eV": {"300 K": [-0.13, -0.07, -0.01, 0.11], "600 K": [-0.31, -0.19, -0.07, 0.09], "900 K": [-0.37, -0.32, -0.15, 0.06]}, "conductivity_mass_in_electron_masses": {"300 K": [1.4, 1.4, 1.4, 1.1], "600 K": [1.2, 1.2, 1.2, 1.1], "900 K": [1.1, 1.1, 1.1, 1.1]}, "seebeck_mass_in_electron_masses": {"300 K": [3.5, 3.5, 3.6, 3.7], "600 K": [3.7, 3.7, 3.7, 3.6], "900 K": [3.5, 3.5, 3.5, 3.4]}, "highest_power_factor_over_relaxation_time_1e10_W_per_m_K2_s": {"300 K": 26, "600 K": 72, "900 K": 110}, "doping_at_that_power_factor_per_cm3": {"300 K": 1e+21, "600 K": 1e+21, "900 K": 1e+21}, "seebeck_coefficient_at_that_power_factor_microvolt_per_K": {"300 K": -103, "600 K": -166, "900 K": -206}, "gap_of_these_bands_eV": 0.66}, "ground_state": {"method": "r²SCAN", "program": "dft", "energy_above_hull_meV_per_atom": 8, "magnetic_order": "none"}, "notes_on_the_results": {"notes": ["The undoped crystal's own electrons and holes change the coefficient by 10 μV/K or more up to 10¹⁸ per cm³ at 600 K and up to 10²⁰ at 900 K, and the second set's often at heavier doping and lower temperature too. Those values, of which some even have their sign reversed, hang on the gap, and on giving electrons and holes the same relaxation time. r²SCAN usually makes a gap too narrow. HSE06 gives these bands a gap of 0.96 eV.", "The bands have a gap of 0.66 eV, against a gap of 0.71 eV without spin–orbit coupling.", "Within 0.3 eV of their bottom, the conduction bands have minima at a point near k = (0.13, 0, 0.1) (one valley, in one spin–orbit branch), at a point near k = (0.08, 0.08, 0.07) (one valley, in one spin–orbit branch, 0.03 eV higher), at R (one valley, shared by 3 bands, 0.04 eV higher), at Γ (one valley, 0.05 eV higher) and further off at other points. Here k is in the reciprocal axes of the conventional cell. Valleys with a barrier of under 15 meV between them count as one. Where the coupling parts the spins, a valley that is named for a point may lie beside it.", "The undoped values hang on the gap, and the coefficient above all on the assumption that electrons and holes have the same relaxation time. At 300 K the gap is too wide for the sums to give them.", "The highest power factor is sought among the dopings of 10¹⁷ to 10²¹ per cm³ that give the coefficient the carriers' own sign, and leave the Fermi level within 0.5 eV of the gap. At 300, 600 and 900 K it is still rising at one of those limits.", "The remaining notes are on the crystal's structure and ground state.", "The crystal lies 8 meV per atom above another structure of this formula, one built by analogy in space group Pbca.", "Without spin–orbit coupling, a narrow gap in r²SCAN of a compound of Sb, Te, Hg or Tl can be too wide as well as too narrow."]}, "run_times": {"this_property": ["r²SCAN+SOC single point with band energies, 4 runs (12 atoms, 5×5×5 k-mesh): from 10 s (bands at 2 k-points) to 88 s (bands at 146 k-points) on 16 vCPUs (AMD EPYC), summing to 3.0 min.", "BoltzTraP2, band interpolation and Boltzmann transport (12 atoms, 18 bands, 262 irreducible k-points): 14 s on 4 vCPUs (Intel Xeon).", "BoltzTraP2, band interpolation and search for valleys (12 atoms, 18 bands, 262 irreducible k-points): 11 s on 4 vCPUs (Intel Xeon).", "Together these used 50 vCPU-minutes."]}}